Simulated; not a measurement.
{"formula": "CsCu2Br3", "space_group": "Cmcm", "property": "phonon spectrum", "method": {"name": "harmonic phonons by finite displacements in r²SCAN+rVV10", "program": "Our DFT code for the forces and phonopy 4.13 for the interpolation, with our own scripts for the force constants and sums", "known_error": "In our tests of r²SCAN, 11 of 136 crystals with a measured structure had an imaginary mode, and in 7 crystals whose lowest mode was at 20i to 73i cm⁻¹, VASP's lay within 9 cm⁻¹ of it."}, "notes": ["The force constants are from frozen waves at 6 distinct wavevectors, on a superlattice that is at least 11 Å across.", "The LO–TO splitting is from Born charges and ε∞ found by perturbation theory in our DFT code with r²SCAN.", "The optical frequencies at Γ are without the shift of the longitudinal modes.", "The zone's boundary is listed only where a wave doubles the cell.", "The dispersion's lines are in the reciprocal axes of the conventional cell, and run from Γ up to the wave that doubles the primitive cell. A point with * is interpolated, which is least sure for the lowest branches, and can make a real mode imaginary. At ζ = 0 the longitudinal modes have their shift for that direction.", "A negative frequency is an imaginary one.", "Wavevectors q are in the reciprocal axes of the conventional cell. After ≡ comes the shortest equivalent one.", "The remaining notes are on the crystal's structure and ground state.", "r²SCAN binds monovalent Cu in halides too weakly against divalent Cu and the metal, by 0.3 to 0.5 eV for each Cu atom in our tests against measurement. So it makes the real CuCl, CuBr and CuI unstable, and halides with less Cu too stable.", "r²SCAN+rVV10 puts Cu's and Ag's filled d levels too high, so such a compound's gap is typically 1 to 2 eV too narrow, and can close."], "caution": "Some of these results are doubtful; see the notes after them.", "values": {"has_imaginary_modes": true, "most_imaginary_frequency_cm-1": -45, "most_imaginary_at": "q = (1, 0, 0) ≡ (0, 1, 0)", "highest_frequency_cm-1": 194, "optical_frequencies_at_gamma_cm-1": [-40, -37, 13, 39, 45, 47, 50, 50, 58, 58, 58, 58, 60, 64, 64, 68, 73, 78, 83, 104, 105, 133, 136, 137, 144, 146, 148, 158, 163, 166, 173, 183, 191], "highest_longitudinal_frequency_at_gamma_cm-1": 194, "frequencies_at_zone_boundary_cm-1": {"q = (1, 0, 0) ≡ (0, 1, 0)": [-45, -45, 22, 29, 31, 32, 39, 43, 49, 50, 50, 52, 56, 58, 63, 64, 67, 68, 73, 74, 84, 88, 103, 111, 134, 136, 138, 142, 146, 149, 157, 166, 168, 180, 181, 191], "q = (1/2, 1/2, 0)": [-43, -42, 18, 24, 33, 36, 37, 39, 41, 50, 51, 52, 56, 59, 62, 63, 67, 69, 74, 74, 81, 83, 104, 109, 133, 137, 138, 142, 146, 148, 159, 160, 173, 175, 187, 188], "q = (1, 0, 1/2)": [-23, -23, -15, -15, 34, 34, 43, 43, 45, 45, 51, 51, 57, 57, 59, 59, 65, 65, 75, 75, 87, 87, 112, 112, 129, 129, 144, 144, 145, 145, 168, 168, 174, 174, 180, 180], "q = (1/2, 1/2, 1/2)": [-12, -12, 6, 6, 32, 32, 36, 36, 40, 40, 49, 49, 57, 57, 58, 58, 62, 62, 78, 78, 84, 84, 111, 111, 131, 131, 143, 143, 146, 146, 166, 166, 178, 178, 178, 178], "q = (0, 0, 1/2)": [-7, -7, 8, 8, 35, 35, 37, 37, 40, 40, 43, 43, 56, 56, 57, 57, 65, 65, 73, 73, 81, 81, 109, 109, 136, 136, 144, 144, 145, 145, 166, 166, 175, 175, 181, 181]}, "dispersion_cm-1": {"(ζ, 0, 0)": {"ζ = 0": [-40, -37, 0, 0, 0, 13, 39, 45, 47, 50, 50, 58, 58, 58, 58, 60, 64, 68, 73, 78, 81, 83, 105, 112, 133, 137, 137, 144, 146, 148, 158, 163, 173, 173, 183, 191], "ζ = 1/2*": [-44, -43, 24, 28, 30, 33, 39, 40, 41, 48, 49, 51, 56, 60, 63, 64, 65, 68, 74, 75, 81, 84, 104, 111, 133, 137, 138, 143, 146, 148, 159, 161, 169, 178, 187, 187], "ζ = 5/6*": [-45, -45, 24, 30, 31, 31, 39, 42, 48, 50, 51, 51, 56, 61, 63, 63, 65, 67, 74, 74, 85, 87, 103, 111, 134, 136, 138, 142, 146, 149, 157, 166, 166, 181, 182, 190], "ζ = 1": [-45, -45, 22, 29, 31, 32, 39, 43, 49, 50, 50, 52, 56, 58, 63, 64, 67, 68, 73, 74, 84, 88, 103, 111, 134, 136, 138, 142, 146, 149, 157, 166, 168, 180, 181, 191]}, "(0, ζ, 0)": {"ζ = 0": [-40, -37, 0, 0, 0, 13, 39, 47, 50, 50, 52, 58, 58, 58, 60, 64, 64, 66, 68, 73, 78, 83, 104, 105, 133, 137, 137, 144, 146, 148, 163, 166, 169, 173, 183, 194], "ζ = 1/2*": [-44, -42, 17, 19, 26, 27, 36, 38, 46, 54, 56, 57, 57, 58, 62, 64, 64, 66, 71, 73, 81, 85, 104, 108, 133, 136, 137, 143, 146, 149, 160, 166, 167, 178, 182, 193], "ζ = 1": [-45, -45, 22, 29, 31, 32, 39, 43, 49, 50, 50, 52, 56, 58, 63, 64, 67, 68, 73, 74, 84, 88, 103, 111, 134, 136, 138, 142, 146, 149, 157, 166, 168, 180, 181, 191]}, "(0, 0, ζ)": {"ζ = 0": [-40, -37, 0, 0, 0, 13, 39, 45, 47, 50, 50, 58, 58, 58, 58, 60, 64, 64, 68, 75, 78, 83, 104, 132, 133, 137, 137, 144, 146, 154, 158, 163, 166, 173, 183, 191], "ζ = 1/4*": [-34, -32, 21, 24, 26, 30, 35, 38, 42, 47, 48, 48, 53, 56, 60, 62, 65, 68, 69, 70, 79, 84, 104, 121, 134, 140, 140, 143, 144, 149, 161, 167, 169, 174, 181, 188], "ζ = 1/2": [-7, -7, 8, 8, 35, 35, 37, 37, 40, 40, 43, 43, 56, 56, 57, 57, 65, 65, 73, 73, 81, 81, 109, 109, 136, 136, 144, 144, 145, 145, 166, 166, 175, 175, 181, 181]}}, "density_of_states": {"bin_width_cm-1": 10, "percent_of_modes": [0, 2, 5, 8, 9, 11, 10, 5, 5, 0, 3, 2, 2, 4, 11, 1, 6, 6, 4, 0], "percent_imaginary": 6.0}, "mean_frequency_cm-1": null, "zero_point_energy_meV_per_atom": null, "vibrational_entropy_J_per_K_mol_atoms": null, "isochoric_heat_capacity_J_per_K_mol_atoms": null}, "structure": {"cell": {"a": 9.556, "b": 12.222, "c": 5.733}, "sites": [["Cs", "4c", 0, 0.1679, 0.25], ["Cu", "8e", 0.365, 0, 0], ["Br", "4c", 0, 0.6316, 0.25], ["Br", "8g", 0.2201, 0.8839, 0.25]], "relaxed_in": "r²SCAN+rVV10", "starting_structure": "a measured one from the Crystallography Open Database"}, "ground_state": {"method": "r²SCAN+rVV10", "program": "our DFT code", "energy_above_hull_meV_per_atom": 1, "magnetic_order": "none"}, "notes_on_the_results": {"notes": ["There are imaginary modes at 6 of the 6 wavevectors that were calculated. The lowest calculated mode is 45i cm⁻¹ at the zone-boundary point q = (1, 0, 0) ≡ (0, 1, 0). It has 61% of its kinetic energy on Cu and 39% on Br. Cu moves furthest. So the crystal would distort at 0 K, unless zero-point motion prevents it. Heat can make such a structure stable, which harmonic phonons can't show.", "The sums over the modes don't count as values, since they need every mode to be real. With every imaginary mode, which is 6.0% of all, taken as a real one of the same size, the sums over the zone give a mean frequency of 89 cm⁻¹, a zero-point energy of 16.6 meV per atom, and at 298 K an entropy of 51.4 and a heat capacity of 24.4 J/(K·mol of atoms). The lowest gap in the spectrum runs from 89 to 103 cm⁻¹.", "The remaining notes are on the crystal's structure and ground state.", "Its volume ends 5% smaller than in the measured structure from which it began, which is beyond the usual error."]}, "run_times": {"this_property": ["Our DFT code, r²SCAN+rVV10 single point (12 atoms, 96 k-points): 14 s on 4 vCPUs (AMD EPYC).", "Our DFT code, r²SCAN+rVV10 single point, 48 runs: from 10 s (12 atoms, 96 k-points) to 30 s (24 atoms, 48 k-points) on 16 vCPUs, summing to 16 min.", "Our DFT code, r²SCAN DFPT permittivity and Born charges with their ground state (12 atoms, 54 k-points, further k-points of its own for the field's response): 20 s on 16 vCPUs (AMD EPYC).", "phonopy, phonon spectrum and thermal properties from given force constants (12 atoms): 3 s on 4 vCPUs (AMD EPYC).", "phonopy, phonon density of states from given force constants (12 atoms): 2 s on 4 vCPUs (AMD EPYC).", "phonopy, phonon dispersion from given force constants (12 atoms): 2 s on 4 vCPUs (AMD EPYC).", "Together these used 4.3 vCPU-hours."]}}